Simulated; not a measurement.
{"formula": "CsCl", "space_group": "Pm-3m", "property": "the optical frequencies, with the atoms that move in each", "method": {"name": "lattice dynamics at Γ, starting from the crystal as relaxed in B3LYP", "program": "our DFT code", "run_in": "B3LYP", "as_run": ["Our DFT code calculated the vibrations at Γ by perturbation theory in B3LYP, for the relaxed crystal."], "in_general": "The harmonic frequencies at the zone centre of the primitive cell are calculated in the ground state's own method and magnetic order, for a metal or an insulator. They leave out the longitudinal shift, anharmonicity and the rest of the zone, so they can't show that a crystal is stable. Against 15 or more crystals' measurements, r²SCAN's and HSE06's highest frequency was typically 2 or 3% off, more if soft. Our DFT code gives the force constants, or VASP the forces on displaced atoms, from which our own scripts take them. The scripts impose the crystal's symmetry and the acoustic sum rule, and find the modes."}, "notes": ["Our DFT code calculated the vibrations at Γ by perturbation theory in B3LYP, for the relaxed crystal."], "structure": {"cell": {"a": 4.259}, "sites": [["Cs", "1a", 0, 0, 0], ["Cl", "1b", 0.5, 0.5, 0.5]], "relaxed_in": "B3LYP", "starting_structure": "a measured one from the Crystallography Open Database"}, "values": {"lowest_optical_vibration_at_Γ_in_cm⁻¹": 70, "highest_vibration_at_Γ_without_the_longitudinal_shift_in_cm⁻¹": 70}, "notes_on_the_results": {"notes": ["Optical vibrations at Γ in cm⁻¹: 70 (×3). Its kinetic energy is 79% Cl and 21% Cs. In a polar crystal these are the transverse frequencies.", "Each element's frequency in cm⁻¹, if one of its atoms moved in every primitive cell, all in step, with the other atoms held, as a root mean square over sites and directions: Cs 32 and Cl 62. The root mean square of all the frequencies at Γ, with the three acoustic ones as zero, is 49 cm⁻¹."]}, "run_times": {"this_calculation": ["Our DFT code, B3LYP DFPT Γ-point phonons with their ground state (2 atoms, 108 k-points): 19 s on 16 vCPUs (Intel Xeon)."]}}